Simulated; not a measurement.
{"formula": "Cs5SbO", "space_group": "Immm", "property": "refractive index and optical absorption", "method": {"name": "r²SCAN+rVV10 by independent particles, moved to HSE06's gap, without excitons, local fields, phonons or spin–orbit coupling", "program": "dft", "known_error": "In our tests on 54 crystals with direct gaps over 1.2 eV, it missed the refractive index measured below the gap by 3% on average, while Abbe numbers were about a quarter too high, and absorption near the edge was often only half the measured."}, "notes": ["If p, d or f levels of Sb form a band edge, spin–orbit coupling mixes them, which can brighten a weak or forbidden transition, though not one that parity forbids, and can shrink the spread between polarisations.", "The remaining notes are on the crystal's structure and ground state.", "Without spin–orbit coupling, a narrow gap in r²SCAN+rVV10 of a compound of Sb, Te, Hg or Tl can be too wide as well as too narrow."], "caution": "Some of these results are doubtful; see the notes after them.", "structure": {"cell": {"a": 6.262, "b": 8.028, "c": 11.598}, "sites": [["Cs", "2a", 0, 0, 0], ["Cs", "8l", 0, 0.2478, 0.3445], ["Sb", "2d", 0.5, 0, 0.5], ["O", "2b", 0, 0.5, 0.5]], "relaxed_in": "r²SCAN+rVV10", "starting_structure": "a calculated one from the Alexandria database"}, "values": {"refractive_index_at_long_wavelengths": 2.48, "electronic_permittivity": 6.13, "refractive_index_at_589_nm": 2.98, "refractive_index_at_589_nm_by_polarisation": {"along a": 2.66, "along b": 3.15, "along c": 3.11}, "birefringence_at_long_wavelengths": 0.055, "birefringence_at_589_nm": 0.493, "abbe_number": null, "onset_of_direct_absorption_at_1_per_μm_eV": 1.33, "onset_above_band_gap_eV": 0.38, "onset_of_direct_absorption_at_10_per_μm_eV": 1.93, "direct_absorption_at_589_nm_per_μm": 17, "efficiency_of_an_ideal_solar_cell_0.5_μm_thick_by_direct_absorption_percent": 23.8}, "ground_state": {"method": "r²SCAN+rVV10", "program": "dft", "energy_above_hull_meV_per_atom": 14, "magnetic_order": "none"}, "notes_on_the_results": {"notes": ["Every transition is moved up by 0.29 eV, which makes the least direct gap 0.97 eV, as in HSE06. That is also its band gap, to within 0.02 eV.", "The transition across r²SCAN+rVV10's least direct gap, at Γ, is weak: its Kane energy 2|p|²/m is 0.40 eV, as a mean over polarisations (0.00 along a, 1.2 along b and 0.00 along c). The first transition at that point whose mean Kane energy is 1 eV or more lies 1.35 eV higher.", "Direct absorption that is under 1 per μm, but can still matter in a thick piece, begins at the least direct gap of 0.97 eV.", "Some polarisation reaches 1 per μm at 1.02 eV, and at 1.38 eV all of them do, a spread of 0.35 eV. By axis, it is first reached at 1.38 eV along a, 1.02 eV along b and 1.33 eV along c.", "Up to 8 eV, the mean ε₂, smoothed by 0.1 eV, has a peak of 8.5 at 3.3 eV.", "Light of 589 nm lies above the direct gap, so the index there is the real part of a complex one, which we haven't tested and which can change fast with the wavelength. The mean index doesn't rise from 656 nm to 486, where it is 3.06 and 2.85, so it has no Abbe number.", "Sunlight (AM1.5G) offers 50.9 mA/cm² above the band gap of 0.95 eV, of which a film 500 nm thick on a mirror, with no reflection at its front, absorbs 39.3. With only the radiative loss of a perfect absorber with that gap, a film's efficiency would be 23.8%.", "Spin–orbit coupling, which is left out, narrows the least direct gap by 0.06 eV, and may move the onsets by as much.", "The onsets share the error of HSE06's gap. In our tests on 27 semiconductors to which it gave under 1 eV, HSE06 missed the measured gap by 0.2 eV on average.", "The remaining notes are on the crystal's structure and ground state.", "The crystal's strongest bonds, judged by their lengths, formed layers before its relaxation, and now form a three-dimensional network."]}, "run_times": {"this_property": ["HSE06 single point with band energies (7 atoms, 75 k-points, bands at 6 k-points): 28 s on 16 vCPUs (AMD EPYC).", "r²SCAN+rVV10 single point with independent-particle optics (7 atoms, 128 k-points, 82 bands, k·p interpolation between the k-points): 51 s on 4 vCPUs (Intel Xeon).", "r²SCAN+rVV10 single point with independent-particle optics (7 atoms, 128 k-points, 1 k-point for the optics, 14 empty bands): 33 s on 4 vCPUs (Intel Xeon).", "Together these used 13 vCPU-minutes."]}}